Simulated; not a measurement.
{"formula": "Sr2EuCu2RuO8", "space_group": "P4/mmm", "property": "Mössbauer parameters", "of": {"nucleus": "151Eu"}, "method": {"name": "r²SCAN", "program": "dft", "known_error": "In our tests its isomer shifts missed 26 measured ones by 1.3 mm/s on average, of a range of 14."}, "notes": ["The parameters are for atoms at rest. Velocities are for the γ ray of 21.54 keV. They are calculated without the U, on the structure and in the magnetic order that r²SCAN+U gave. The coupling is eQVzz, for the ground level's tabulated quadrupole moment Q of +903 mb (Stone, IAEA, INDC(NDS)-0833, 2021).", "The isomer shift is against EuF₃, from the density at the nucleus by a straight line that is fitted to the measured shifts of 26 sites. It spreads the shifts of Eu(II) about half as widely again as they are measured. For Eu(III) it has held only in oxides and a fluoride. Beside Cl and Br, r²SCAN left that ion partly divalent, and its shift 4 mm/s too low. We haven't compared this nucleus's calculated couplings with measured ones.", "Spin–orbit coupling is left out, which can move the gradients at and beside Eu. In our tests it moved some heavy elements' by next to nothing, and Bi's in Bi₂Se₃ by over half.", "The gradients are those of the magnetic state, whose order, uneven filling of the orbitals or slight distortion can give a site a gradient or an asymmetry that the structure's symmetry forbids.", "The remaining notes are on the crystal's structure and ground state.", "r²SCAN puts Eu's filled 4f levels too high, which narrows the gap of a compound of divalent Eu or closes it, and its volume can be 5% too small. It also binds trivalent Eu too weakly, by about 0.6 eV for each Eu atom beyond its usual error, in our test against measurement.", "Beside the open 4f shell of trivalent Ce, Eu or Yb, the gap in r²SCAN+U usually opens at the 4f levels, and was 4 to 8 times too narrow in our tests on five oxides.", "r²SCAN+U can choose the wrong magnetic order, or give one to a crystal that really has none.", "Where Cu is beyond divalent, the gap and the moments can be false: r²SCAN with a U gave both to LaCuO₃, whose films are paramagnetic metals (Wang et al., arXiv:2504.07369, 2025)."], "caution": "Some of these results are doubtful; see the notes after them.", "structure": {"cell": {"a": 3.855, "c": 11.549}, "sites": [["Sr", "2g", 0, 0, 0.3067], ["Eu", "1a", 0, 0, 0], ["Cu", "2h", 0.5, 0.5, 0.1425], ["Ru", "1d", 0.5, 0.5, 0.5], ["O", "2e", 0, 0.5, 0.5], ["O", "2h", 0.5, 0.5, 0.3329], ["O", "4i", 0, 0.5, 0.1294]], "relaxed_in": "r²SCAN+U (U = 3 eV on Cu)", "starting_structure": "a calculated one from the Open Quantum Materials Database"}, "values": {"sites": {"Eu": {"isomer_shift_mm_per_s": 0.5, "quadrupole_coupling_mm_per_s": null}}}, "ground_state": {"method": "r²SCAN+U", "program": "dft", "energy_above_hull_meV_per_atom": 12, "magnetic_order": "antiferromagnetic"}, "notes_on_the_results": {"notes": ["At Eu the calculation gives a quadrupole coupling eQVzz of −8.65 mm/s, from Vzz = −6.89 along c and η = 0, with Vzz in 10²¹ V/m².", "No quadrupole coupling is given as a value, since the f shell isn't half full, and this calculation can't be relied on for which of its orbitals are filled.", "No hyperfine field is given, since in our tests at Eu and Gd its contact part was 3 to 8 times the whole measured field.", "By the DFT code in r²SCAN the crystal is a metal, with moments of up to 6.04 μB, so these values are of another state than the DFT code's in r²SCAN+U.", "The remaining notes are on the crystal's structure and ground state.", "Its Eu has a moment of about 6 μB, which marks it as trivalent, or nearly so. The real trivalent ion has no moment in its ground state, since its orbital moment, which is left out here, cancels its spin. r²SCAN+U also puts its one empty majority-spin 4f level at or just above the Fermi level, which closes any real gap or makes it far too narrow.", "The electrons with a U may settle in several states, and this is the lowest that a search found in this cell.", "The ground state leaves out spin–orbit coupling, which is strong on Ru, and can change or remove the moments, and with them the order and any gap."]}, "run_times": {"this_property": ["r²SCAN single point (28 atoms, 25 k-points, spin-polarised): 82 s on 4 vCPUs (AMD EPYC).", "r²SCAN single point, 2 runs (28 atoms, spin-polarised): 78 s (147 k-points) and 1.8 min (243 k-points) on 16 vCPUs (AMD EPYC).", "r²SCAN single point with electric field gradients, 2 runs (28 atoms, spin-polarised): 1.9 min (144 k-points) and 4.0 min (392 k-points) on 16 vCPUs (AMD EPYC).", "Together these used 2.5 vCPU-hours."]}}